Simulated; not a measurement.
{"material": "Hf₂Ni on c-BN(001)", "family": "contacts to nitride semiconductors", "design": {"semiconductor": "c-BN", "face": "(001)", "contact": "Hf2Ni"}, "name": "Hf₂Ni on c-BN(001)", "semiconductor": "c-BN", "semiconductor_face": "(001)", "contact": "Hf2Ni", "contact_structure": "relaxed from COD 1524523", "contact_space_group": "I4/mcm", "spin": "none, so any magnetic order is left out", "terminating_element": null, "segregated_element": null, "method": "Periodic cells of alternating semiconductor and contact, each with two interfaces and its own orientation of the contact, which takes the strain. The learned potential PET-MAD chose each cell's endings and arrangement. Our DFT code then relaxed all but the semiconductor's middle in r²SCAN (PAW, 480 eV). A barrier joins r²SCAN's Fermi level to the bulk's HSE06 band edges through the electrostatic potential in that middle, with spin–orbit coupling in the valence edge. It and the interface energy are means of the cell's two interfaces. The interface energy is against the bulk semiconductor and the strained contact, whose strain energy is the learned potential's, at the chemical potentials given, which are in the middle of any range that is left free, and against the pure element for any added atoms. That with no reservoir has each cell at the potentials that favour it least, of those that the two crystals allow. A relaxation has settled once its forces are under 0.12 eV/Å and the next step promises under 0.03 eV, or once they are under 0.35 eV/Å and two steps have gained under 0.03 eV.", "check_against_measurements": {"summary": "This method failed its comparison with measurements on such contacts. Against published electron barriers of 13 contacts on GaN and AlN, it was 1.16 eV off (root mean square), though studies of n-type and p-type layers differ by more than that among themselves. Within one study, the difference between two contacts was 1.00 eV off, which is worse than the 0.42 eV of predicting none. AlGaN₂, BN, most compounds and interface energies are unchecked. That comparison came before the search was made to favour stoichiometric faces, and a rerun of most of its cases was still worse than predicting none. The calculated gaps of GaN and AlN are 3.15 and 5.61 eV, against a measured 3.43 (Liu et al., MRS Proceedings) and 6.02 (Physical Review B 82, 075208, 2010). So these values are this method's, and aren't known to be a real contact's.", "properties": {}}, "notes": ["every interface is clean and at 0 K; the search lets the outer 3 to 4 Å of each crystal mix, which for a reactive metal can take up most or all of the contact, as that may be only 11 Å thick", "the search is short and can miss the lowest arrangement, and the barriers have no image lowering or band bending", "the k-mesh is shifted to leave out the zone's centre, so states at a band's very edge aren't sampled; a negative barrier means that the Fermi level lies in the band, and its size is rough", "VASP supplied the band edges' small steps from the k-mesh to the true extrema, and the spin–orbit shift", "in choosing the cells, any more or less N than a stoichiometric face has was priced at whichever end of the semiconductor's range of chemical potentials favours it least"], "electron_barrier_eV": 3.37, "hole_barrier_eV": 2.41, "hse06_band_gap_eV": 5.78, "interface_energy_J_per_m2": 2.66, "interface_energy_with_no_reservoir_J_per_m2": 2.93, "values_are": "means over the cells", "cells_without_a_result": 0, "barrier_standard_error_eV": 0.19, "barrier_standard_error_is": "from the 0.27 eV by which such a contact's cells usually scatter", "chemical_potentials_against_the_elements_eV": {"B": -1.32, "N": -1.32, "Hf": -0.24, "Ni": -0.48}, "cells": [{"contact_face": "(101)", "contact_strains_percent": [1.3, -2.0], "area_angstrom2": 52.2, "formula": "B64Hf32N64Ni18", "electron_barrier_eV": 3.55, "hole_barrier_eV": 2.23, "interface_energy_J_per_m2": 2.86, "k_mesh": [6, 4, 1], "largest_force_eV_per_angstrom": 0.325, "relaxation_settled": true, "thickest_mixed_layer_angstrom": 0.0, "contact_atoms": 50, "contact_atoms_over_3.6_angstrom_from_the_semiconductors": 33, "structure_from_the_learned_potential": {"lattice_angstrom": [[-5.11, 0.0, 0.0], [-2.555, -10.22, 0.0], [-0.766, -4.572, 31.417]], "species": ["Hf", "Hf", "Ni", "Ni", "Hf", "Hf", "Ni", "Ni", "Hf", "Hf", "Hf", "Hf", "B", "B", "B", "B", "N", "N", "N", "N", "N", "N", "N", "N", "B", "B", "B", "B", "B", "B", "B", "B", "N", "N", "N", "N", "N", "N", "N", "N", "B", "B", "B", "B", "B", "B", "B", "B", "N", "N", "N", "N", "N", "N", "N", "N", "B", "B", "B", "B", "B", "B", "B", "B", "N", "N", "N", "N", "N", "N", "N", "N", "B", "B", "B", "B", "B", "B", "B", "B", "N", "N", "N", "N", "N", "N", "N", "N", "B", "B", "B", "B", "B", "B", "B", "B", "N", "N", "N", "N", "N", "N", "N", "N", "B", "B", "B", "B", "B", "B", "B", "B", "N", "N", "N", "N", "N", "N", "N", "N", "B", "B", "B", "B", "B", "B", "B", "B", "N", "N", "N", "N", "N", "N", "N", "N", "B", "B", "B", "B", "Hf", "Hf", "Ni", "Ni", "Ni", "Ni", "Hf", "Hf", "Hf", "Hf", "Ni", "Ni", "Hf", "Hf", "Hf", "Hf", "Ni", "Ni", "Hf", "Hf", "Hf", "Hf", "Ni", "Ni", "Hf", "Hf", "Hf", "Hf", "Ni", "Ni", "Hf", "Hf", "Hf", "Hf", "Ni", "Ni", "Hf", "Hf"], "cartesian_positions_angstrom": [[-3.576, -1.034, -10.948], [-5.101, -6.13, -10.948], [-0.97, -0.412, -10.559], [-2.389, -5.134, -10.538], [-2.462, -7.952, -9.919], [-5.563, -2.993, -9.757], [-5.176, -9.938, -9.032], [-4.296, -5.035, -8.954], [-5.004, -7.686, -8.046], [-0.055, -0.14, -8.044], [-2.767, -2.376, -8.031], [-2.128, -5.385, -7.969], [-2.518, -7.737, -7.261], [-5.205, -2.526, -7.222], [-4.906, -5.087, -7.146], [-5.14, -10.181, -7.102], [-2.533, -3.826, -6.387], [-5.102, -3.816, -6.37], [-2.541, -8.946, -6.342], [-5.116, -6.306, -6.312], [-2.564, -6.514, -6.283], [-5.142, -1.357, -6.273], [-5.103, -8.96, -6.27], [-2.582, -1.195, -6.271], [-3.774, -3.828, -5.465], [-1.309, -3.823, -5.459], [-6.386, -6.397, -5.406], [-6.39, -8.944, -5.413], [-3.821, -6.401, -5.405], [-3.818, -8.946, -5.412], [-1.296, -1.272, -5.389], [-3.855, -1.276, -5.383], [-3.818, -5.106, -4.528], [-1.285, -5.106, -4.521], [-1.288, -2.561, -4.515], [-3.826, -2.568, -4.512], [-6.378, -7.666, -4.507], [-3.837, -7.673, -4.504], [-3.852, 0.004, -4.494], [-1.267, 0.004, -4.498], [-5.109, -10.217, -3.609], [-5.107, -7.67, -3.607], [-5.109, -5.103, -3.619], [-2.56, -10.217, -3.601], [-2.553, -7.664, -3.608], [-2.549, -5.104, -3.612], [-2.555, -2.561, -3.608], [-5.112, -2.562, -3.612], [-5.11, -8.942, -2.71], [-5.11, -6.387, -2.71], [-5.11, -3.832, -2.71], [-2.555, -8.942, -2.71], [-2.555, -6.387, -2.71], [-2.555, -3.832, -2.71], [-2.555, -1.278, -2.71], [-5.11, -1.278, -2.71], [-1.278, -1.278, -1.807], [-3.832, -8.942, -1.807], [-3.832, -6.387, -1.807], [-3.832, -1.278, -1.807], [-6.387, -8.942, -1.807], [-6.387, -6.387, -1.807], [-1.278, -3.832, -1.807], [-3.832, -3.832, -1.807], [-1.278, 0.0, -0.903], [-3.832, -7.665, -0.903], [-3.832, -5.11, -0.903], [-3.832, 0.0, -0.903], [-6.387, -7.665, -0.903], [-6.387, -5.11, -0.903], [-1.278, -2.555, -0.903], [-3.832, -2.555, -0.903], [-5.11, -2.555, 0.0], [0.0, 0.0, 0.0], [-2.555, -7.665, 0.0], [-2.555, -2.555, 0.0], [-2.555, 0.0, 0.0], [-5.11, -7.665, 0.0], [-5.11, -5.11, 0.0], [-2.555, -5.11, 0.0], [-5.11, -1.278, 0.903], [-2.555, -8.942, 0.903], [-2.555, -6.387, 0.903], [-2.555, -1.278, 0.903], [-5.11, -8.942, 0.903], [-5.11, -6.387, 0.903], [-5.11, -3.832, 0.903], [-2.555, -3.832, 0.903], [-3.832, -3.832, 1.807], [-3.832, -1.278, 1.807], [-6.387, -8.942, 1.807], [-1.278, -3.832, 1.807], [-1.278, -1.278, 1.807], [-3.832, -8.942, 1.807], [-3.832, -6.387, 1.807], [-6.387, -6.387, 1.807], [-3.832, -2.555, 2.71], [-3.832, 0.0, 2.71], [-6.387, -7.665, 2.71], [-1.278, -2.555, 2.71], [-1.278, 0.0, 2.71], [-3.832, -7.665, 2.71], [-3.832, -5.11, 2.71], [-6.387, -5.11, 2.71], [-2.556, -5.115, 3.614], [-2.559, -2.545, 3.611], [-2.561, -0.006, 3.613], [-5.108, -5.123, 3.613], [-5.104, -2.544, 3.604], [0.007, -0.007, 3.604], [-2.55, -7.645, 3.611], [-5.114, -7.655, 3.617], [-2.542, -8.935, 4.485], [-5.1, -3.834, 4.487], [-5.118, -8.939, 4.505], [-2.56, -3.83, 4.501], [-5.108, -1.276, 4.508], [-2.565, -1.277, 4.521], [-2.556, -6.376, 4.531], [-5.118, -6.395, 4.535], [-3.812, -8.94, 5.346], [-1.263, -3.831, 5.362], [-3.84, -3.822, 5.397], [-6.401, -8.933, 5.415], [-1.3, -1.286, 5.413], [-3.836, -6.396, 5.443], [-3.815, -1.271, 5.457], [-6.396, -6.377, 5.473], [-1.255, -2.583, 6.261], [-3.789, -7.712, 6.28], [-1.229, -0.001, 6.275], [-6.344, -5.081, 6.326], [-6.419, -10.199, 6.327], [-3.855, -5.093, 6.334], [-3.89, -2.545, 6.354], [-6.433, -7.648, 6.406], [-2.569, -10.113, 7.117], [-5.097, -4.916, 7.126], [-5.173, -2.667, 7.143], [-2.615, -7.779, 7.197], [-4.984, -8.99, 7.596], [-2.517, -3.767, 7.642], [-3.631, -6.047, 8.334], [-1.337, -1.103, 8.396], [-5.242, -3.832, 8.799], [-2.433, -9.07, 8.812], [-6.134, -6.522, 8.881], [-4.05, -1.336, 9.13], [-3.385, -7.283, 10.47], [-1.6, -2.266, 10.594], [-1.719, -4.917, 10.665], [-3.094, -10.103, 10.835], [-5.655, -9.269, 10.957], [-4.176, -4.217, 11.076], [-5.741, -6.63, 12.405], [-4.246, -1.518, 12.489], [-1.778, -0.836, 12.851], [-3.129, -5.932, 12.787], [-3.115, -8.678, 13.083], [-1.718, -3.587, 13.206], [-5.691, -9.34, 14.496], [-4.311, -4.236, 14.564], [-3.074, -1.858, 14.888], [-4.359, -6.958, 14.809], [-0.542, -1.166, 15.208], [-1.781, -6.239, 15.206], [-3.092, -8.694, 16.478], [-1.794, -3.6, 16.598], [-4.369, -2.862, 16.945], [-5.636, -7.967, 16.848], [-3.144, -0.477, 17.215], [-4.301, -5.597, 17.241], [-0.642, -1.18, 18.653], [-1.759, -6.336, 18.636], [-5.66, -3.86, 18.981], [-6.931, -8.937, 18.906], [-3.135, -3.145, 19.393], [-4.386, -8.303, 19.186]]}, "structure_relaxed_in_r2scan": {"lattice_angstrom": [[-5.11, 0.0, 0.0], [-2.555, -10.22, 0.0], [-0.791, -4.594, 31.364]], "species": ["Hf", "Hf", "Ni", "Ni", "Hf", "Hf", "Ni", "Ni", "Hf", "Hf", "Hf", "Hf", "B", "B", "B", "B", "N", "N", "N", "N", "N", "N", "N", "N", "B", "B", "B", "B", "B", "B", "B", "B", "N", "N", "N", "N", "N", "N", "N", "N", "B", "B", "B", "B", "B", "B", "B", "B", "N", "N", "N", "N", "N", "N", "N", "N", "B", "B", "B", "B", "B", "B", "B", "B", "N", "N", "N", "N", "N", "N", "N", "N", "B", "B", "B", "B", "B", "B", "B", "B", "N", "N", "N", "N", "N", "N", "N", "N", "B", "B", "B", "B", "B", "B", "B", "B", "N", "N", "N", "N", "N", "N", "N", "N", "B", "B", "B", "B", "B", "B", "B", "B", "N", "N", "N", "N", "N", "N", "N", "N", "B", "B", "B", "B", "B", "B", "B", "B", "N", "N", "N", "N", "N", "N", "N", "N", "B", "B", "B", "B", "Hf", "Hf", "Ni", "Ni", "Ni", "Ni", "Hf", "Hf", "Hf", "Hf", "Ni", "Ni", "Hf", "Hf", "Hf", "Hf", "Ni", "Ni", "Hf", "Hf", "Hf", "Hf", "Ni", "Ni", "Hf", "Hf", "Hf", "Hf", "Ni", "Ni", "Hf", "Hf", "Hf", "Hf", "Ni", "Ni", "Hf", "Hf"], "cartesian_positions_angstrom": [[-3.57, -0.939, -10.915], [-5.008, -6.086, -10.993], [-0.964, -0.318, -10.56], [-2.28, -5.114, -10.485], [-2.458, -7.91, -9.945], [-5.555, -2.926, -9.758], [-5.176, -9.91, -9.01], [-4.345, -4.966, -8.962], [-4.994, -7.671, -8.056], [-0.074, -0.171, -8.043], [-2.795, -2.449, -8.026], [-2.168, -5.436, -7.976], [-2.511, -7.732, -7.224], [-5.247, -2.513, -7.235], [-4.888, -5.085, -7.132], [-5.134, -10.168, -7.093], [-2.524, -3.829, -6.392], [-5.095, -3.803, -6.369], [-2.532, -8.959, -6.342], [-5.132, -6.312, -6.331], [-2.577, -6.508, -6.268], [-5.145, -1.354, -6.278], [-5.097, -8.944, -6.276], [-2.582, -1.194, -6.299], [-3.769, -3.824, -5.457], [-1.311, -3.825, -5.457], [-6.4, -6.392, -5.399], [-6.392, -8.943, -5.413], [-3.829, -6.4, -5.406], [-3.817, -8.941, -5.412], [-1.294, -1.277, -5.392], [-3.85, -1.279, -5.397], [-3.822, -5.107, -4.535], [-1.287, -5.102, -4.528], [-1.292, -2.563, -4.515], [-3.818, -2.561, -4.52], [-6.377, -7.667, -4.508], [-3.842, -7.666, -4.508], [-3.846, -0.001, -4.504], [-1.27, 0.0, -4.505], [-5.111, -10.219, -3.606], [-5.111, -7.667, -3.606], [-5.11, -5.105, -3.626], [-2.555, -10.218, -3.603], [-2.555, -7.664, -3.606], [-2.557, -5.103, -3.616], [-2.554, -2.559, -3.606], [-5.11, -2.564, -3.617], [-5.11, -8.942, -2.71], [-5.11, -6.387, -2.71], [-5.11, -3.832, -2.71], [-2.555, -8.942, -2.71], [-2.555, -6.387, -2.71], [-2.555, -3.832, -2.71], [-2.555, -1.278, -2.71], [-5.11, -1.278, -2.71], [-1.278, -1.278, -1.807], [-3.832, -8.942, -1.807], [-3.832, -6.387, -1.807], [-3.832, -1.278, -1.807], [-6.387, -8.942, -1.807], [-6.387, -6.387, -1.807], [-1.278, -3.832, -1.807], [-3.832, -3.832, -1.807], [-1.278, 0.0, -0.903], [-3.832, -7.665, -0.903], [-3.832, -5.11, -0.903], [-3.832, 0.0, -0.903], [-6.387, -7.665, -0.903], [-6.387, -5.11, -0.903], [-1.278, -2.555, -0.903], [-3.832, -2.555, -0.903], [-5.11, -2.555, 0.0], [0.0, 0.0, 0.0], [-2.555, -7.665, 0.0], [-2.555, -2.555, 0.0], [-2.555, 0.0, 0.0], [-5.11, -7.665, 0.0], [-5.11, -5.11, 0.0], [-2.555, -5.11, 0.0], [-5.11, -1.278, 0.903], [-2.555, -8.942, 0.903], [-2.555, -6.387, 0.903], [-2.555, -1.278, 0.903], [-5.11, -8.942, 0.903], [-5.11, -6.387, 0.903], [-5.11, -3.832, 0.903], [-2.555, -3.832, 0.903], [-3.832, -3.832, 1.807], [-3.832, -1.278, 1.807], [-6.387, -8.942, 1.807], [-1.278, -3.832, 1.807], [-1.278, -1.278, 1.807], [-3.832, -8.942, 1.807], [-3.832, -6.387, 1.807], [-6.387, -6.387, 1.807], [-3.832, -2.555, 2.71], [-3.832, 0.0, 2.71], [-6.387, -7.665, 2.71], [-1.278, -2.555, 2.71], [-1.278, 0.0, 2.71], [-3.832, -7.665, 2.71], [-3.832, -5.11, 2.71], [-6.387, -5.11, 2.71], [-2.555, -5.113, 3.615], [-2.559, -2.547, 3.61], [-2.564, -0.006, 3.612], [-5.111, -5.117, 3.611], [-5.106, -2.542, 3.608], [0.007, -0.013, 3.605], [-2.55, -7.649, 3.604], [-5.115, -7.659, 3.611], [-2.545, -8.936, 4.483], [-5.099, -3.834, 4.489], [-5.121, -8.938, 4.512], [-2.554, -3.83, 4.512], [-5.106, -1.276, 4.52], [-2.565, -1.277, 4.524], [-2.551, -6.38, 4.537], [-5.112, -6.398, 4.532], [-3.812, -8.947, 5.343], [-1.256, -3.826, 5.375], [-3.843, -3.812, 5.402], [-6.413, -8.939, 5.418], [-1.304, -1.294, 5.422], [-3.836, -6.392, 5.446], [-3.815, -1.273, 5.47], [-6.387, -6.38, 5.486], [-1.263, -2.587, 6.274], [-3.799, -7.712, 6.279], [-1.237, -0.002, 6.268], [-6.347, -5.091, 6.352], [-6.417, -10.2, 6.344], [-3.859, -5.076, 6.325], [-3.887, -2.537, 6.371], [-6.433, -7.65, 6.417], [-2.583, -10.175, 7.12], [-5.096, -4.952, 7.131], [-5.18, -2.626, 7.156], [-2.621, -7.76, 7.201], [-4.974, -8.975, 7.565], [-2.521, -3.754, 7.635], [-3.696, -6.045, 8.305], [-1.337, -1.068, 8.471], [-5.225, -3.852, 8.816], [-2.478, -9.079, 8.813], [-6.196, -6.531, 8.858], [-4.042, -1.35, 9.108], [-3.445, -7.269, 10.415], [-1.588, -2.282, 10.601], [-1.699, -4.939, 10.702], [-3.127, -10.12, 10.819], [-5.684, -9.248, 10.933], [-4.16, -4.203, 11.097], [-5.749, -6.625, 12.422], [-4.245, -1.505, 12.48], [-1.779, -0.815, 12.856], [-3.128, -5.904, 12.76], [-3.163, -8.642, 13.036], [-1.636, -3.571, 13.241], [-5.736, -9.28, 14.462], [-4.24, -4.235, 14.562], [-3.059, -1.837, 14.854], [-4.348, -6.958, 14.8], [-0.546, -1.112, 15.198], [-1.743, -6.217, 15.222], [-3.099, -8.643, 16.498], [-1.744, -3.566, 16.563], [-4.326, -2.826, 16.921], [-5.605, -7.944, 16.854], [-3.146, -0.427, 17.149], [-4.252, -5.566, 17.218], [-0.63, -1.13, 18.577], [-1.708, -6.308, 18.598], [-5.65, -3.803, 18.92], [-6.901, -8.886, 18.883], [-3.146, -3.097, 19.41], [-4.337, -8.238, 19.309]]}}, {"contact_face": "(310)", "contact_strains_percent": [1.4, -2.4], "area_angstrom2": 52.2, "formula": "B71Hf28N73Ni14", "electron_barrier_eV": 3.19, "hole_barrier_eV": 2.59, "interface_energy_J_per_m2": 2.45, "k_mesh": [6, 4, 1], "largest_force_eV_per_angstrom": 0.199, "relaxation_settled": true, "thickest_mixed_layer_angstrom": 0.5, "contact_atoms": 42, "contact_atoms_over_3.6_angstrom_from_the_semiconductors": 22, "structure_from_the_learned_potential": {"lattice_angstrom": [[-5.11, 0.0, 0.0], [-2.555, -10.22, 0.0], [0.558, -2.372, 30.735]], "species": ["Hf", "Hf", "Ni", "Ni", "Hf", "Hf", "Hf", "Hf", "Hf", "Hf", "Ni", "Ni", "N", "N", "N", "N", "N", "B", "B", "B", "B", "B", "B", "B", "B", "N", "N", "N", "N", "N", "N", "N", "N", "B", "B", "B", "B", "B", "B", "B", "B", "N", "N", "N", "N", "N", "N", "N", "N", "B", "B", "B", "B", "B", "B", "B", "B", "N", "N", "N", "N", "N", "N", "N", "N", "B", "B", "B", "B", "B", "B", "B", "B", "N", "N", "N", "N", "N", "N", "N", "N", "B", "B", "B", "B", "B", "B", "B", "B", "N", "N", "N", "N", "N", "N", "N", "N", "B", "B", "B", "B", "B", "B", "B", "B", "N", "N", "N", "N", "N", "N", "N", "N", "B", "B", "B", "B", "B", "B", "B", "B", "N", "N", "N", "N", "N", "N", "N", "N", "B", "B", "B", "B", "B", "B", "B", "B", "N", "N", "N", "N", "N", "N", "N", "N", "B", "B", "B", "B", "B", "B", "B", "Hf", "N", "N", "N", "N", "Ni", "Ni", "Hf", "Hf", "Hf", "Hf", "Hf", "Ni", "Ni", "Hf", "Hf", "Hf", "Hf", "Ni", "Ni", "Hf", "Hf", "Hf", "Hf", "Ni", "Ni", "Hf", "Hf", "Hf", "Hf", "Ni", "Ni", "Hf", "Hf"], "cartesian_positions_angstrom": [[-5.14, -1.623, -11.753], [-2.566, -8.593, -11.67], [-3.824, -4.185, -11.458], [-1.332, -4.187, -11.46], [-5.124, -6.68, -11.124], [-5.122, -9.855, -10.829], [-2.595, -2.351, -9.876], [-2.581, -5.977, -9.54], [-5.136, -3.912, -9.268], [-5.221, -0.609, -9.034], [-6.375, -8.074, -8.939], [-3.88, -8.174, -8.908], [-4.842, -10.146, -8.733], [-3.888, -2.405, -8.146], [-1.249, -2.424, -8.133], [-3.85, -5.153, -8.086], [-6.399, -5.16, -8.086], [-5.451, -10.206, -7.279], [-5.088, -7.712, -7.256], [-2.57, -7.71, -7.256], [-2.567, -2.498, -7.258], [-5.12, -5.197, -7.224], [-2.569, -5.093, -7.221], [-5.11, -2.507, -7.198], [-7.259, -10.183, -6.938], [-5.125, -8.948, -6.342], [-5.119, -6.445, -6.342], [-2.564, -6.422, -6.334], [-2.567, -3.801, -6.343], [-2.574, -1.259, -6.325], [-5.115, -3.831, -6.309], [-2.55, -8.926, -6.272], [-5.115, -1.25, -6.247], [-6.399, -6.409, -5.428], [-3.833, -6.417, -5.428], [-3.836, -3.826, -5.422], [-1.288, -3.819, -5.427], [-3.842, -8.953, -5.409], [-1.297, -1.247, -5.403], [-6.361, -8.92, -5.364], [-3.807, -1.288, -5.363], [-3.834, -5.122, -4.533], [-1.288, -5.116, -4.532], [-1.283, -2.543, -4.513], [-3.843, -7.674, -4.52], [-3.835, -2.558, -4.498], [-3.837, -10.211, -4.501], [-6.385, -7.658, -4.504], [-6.371, -10.219, -4.492], [-5.102, -10.211, -3.588], [-5.107, -7.663, -3.604], [-5.113, -5.11, -3.618], [-2.551, -10.222, -3.596], [-2.562, -7.661, -3.61], [-2.561, -5.113, -3.611], [-2.555, -2.562, -3.605], [-5.115, -2.554, -3.604], [-5.11, -8.942, -2.71], [-5.11, -6.387, -2.71], [-5.11, -3.832, -2.71], [-2.555, -8.942, -2.71], [-2.555, -6.387, -2.71], [-2.555, -3.832, -2.71], [-2.555, -1.278, -2.71], [-5.11, -1.278, -2.71], [-1.278, -1.278, -1.807], [-3.832, -8.942, -1.807], [-3.832, -6.387, -1.807], [-3.832, -1.278, -1.807], [-6.387, -8.942, -1.807], [-6.387, -6.387, -1.807], [-1.278, -3.832, -1.807], [-3.832, -3.832, -1.807], [-1.278, 0.0, -0.903], [-3.832, -7.665, -0.903], [-3.832, -5.11, -0.903], [-3.832, 0.0, -0.903], [-6.387, -7.665, -0.903], [-6.387, -5.11, -0.903], [-1.278, -2.555, -0.903], [-3.832, -2.555, -0.903], [-5.11, -2.555, 0.0], [0.0, 0.0, 0.0], [-2.555, -7.665, 0.0], [-2.555, -2.555, 0.0], [-2.555, 0.0, 0.0], [-5.11, -7.665, 0.0], [-5.11, -5.11, 0.0], [-2.555, -5.11, 0.0], [-5.11, -1.278, 0.903], [-2.555, -8.942, 0.903], [-2.555, -6.387, 0.903], [-2.555, -1.278, 0.903], [-5.11, -8.942, 0.903], [-5.11, -6.387, 0.903], [-5.11, -3.832, 0.903], [-2.555, -3.832, 0.903], [-3.832, -3.832, 1.807], [-3.832, -1.278, 1.807], [-6.387, -8.942, 1.807], [-1.278, -3.832, 1.807], [-1.278, -1.278, 1.807], [-3.832, -8.942, 1.807], [-3.832, -6.387, 1.807], [-6.387, -6.387, 1.807], [-3.832, -2.555, 2.71], [-3.832, 0.0, 2.71], [-6.387, -7.665, 2.71], [-1.278, -2.555, 2.71], [-1.278, 0.0, 2.71], [-3.832, -7.665, 2.71], [-3.832, -5.11, 2.71], [-6.387, -5.11, 2.71], [-2.56, -5.122, 3.6], [-2.554, -2.541, 3.608], [-2.55, 0.002, 3.612], [-5.112, -5.121, 3.599], [-5.11, -2.545, 3.604], [0.004, 0.001, 3.617], [-2.551, -7.67, 3.609], [-5.11, -7.665, 3.611], [-5.125, -3.836, 4.485], [-2.572, -3.837, 4.503], [-5.096, -8.94, 4.509], [-5.116, -6.393, 4.518], [-2.543, -8.932, 4.518], [-5.1, -1.281, 4.518], [-2.562, -6.393, 4.525], [-2.546, -1.271, 4.527], [-3.87, -3.855, 5.363], [-1.282, -3.849, 5.361], [-3.835, -8.948, 5.404], [-6.391, -6.389, 5.42], [-1.259, -1.243, 5.414], [-3.848, -6.398, 5.426], [-6.345, -8.961, 5.419], [-3.819, -1.254, 5.439], [-3.757, -10.175, 6.285], [-1.287, -5.101, 6.303], [-3.886, -5.113, 6.321], [-3.856, -2.587, 6.319], [-1.295, -2.555, 6.328], [-6.373, -7.658, 6.339], [-6.333, -10.209, 6.353], [-3.855, -7.656, 6.371], [-5.133, -2.812, 7.054], [-2.605, -4.892, 7.093], [-2.498, -9.983, 7.124], [-2.601, -2.906, 7.204], [-2.555, -7.867, 7.204], [-5.128, -7.661, 7.247], [-5.145, -5.077, 7.316], [-2.275, -0.256, 8.107], [-5.17, -3.712, 8.179], [-0.145, -0.501, 8.427], [-5.21, -8.429, 8.552], [-2.671, -2.25, 8.599], [-3.098, -6.455, 8.86], [-5.638, -6.486, 8.923], [-1.963, -4.226, 9.126], [-7.24, -8.853, 9.364], [-4.561, -2.037, 9.638], [-4.633, -8.114, 10.747], [-4.563, -4.842, 10.875], [-3.302, -0.304, 11.203], [-0.878, -0.282, 11.26], [-2.013, -6.237, 11.524], [-2.038, -2.772, 11.628], [-7.128, -8.861, 12.796], [-4.586, -2.056, 12.922], [-5.845, -4.485, 13.233], [-3.3, -4.487, 13.236], [-4.574, -6.894, 13.495], [-4.573, -10.296, 13.635], [-2.019, -2.743, 14.912], [-2.018, -6.191, 14.918], [-3.28, -8.579, 15.251], [-5.855, -8.581, 15.255], [-4.568, -0.771, 15.592], [-4.575, -4.162, 15.586], [-4.574, -6.861, 16.911], [-4.569, -10.293, 17.027], [-3.275, -2.425, 17.318], [-0.757, -2.424, 17.32], [-2.023, -4.796, 17.554], [-2.017, -8.361, 17.689]]}, "structure_relaxed_in_r2scan": {"lattice_angstrom": [[-5.11, 0.0, 0.0], [-2.555, -10.22, 0.0], [0.549, -2.414, 30.656]], "species": ["Hf", "Hf", "Ni", "Ni", "Hf", "Hf", "Hf", "Hf", "Hf", "Hf", "Ni", "Ni", "N", "N", "N", "N", "N", "B", "B", "B", "B", "B", "B", "B", "B", "N", "N", "N", "N", "N", "N", "N", "N", "B", "B", "B", "B", "B", "B", "B", "B", "N", "N", "N", "N", "N", "N", "N", "N", "B", "B", "B", "B", "B", "B", "B", "B", "N", "N", "N", "N", "N", "N", "N", "N", "B", "B", "B", "B", "B", "B", "B", "B", "N", "N", "N", "N", "N", "N", "N", "N", "B", "B", "B", "B", "B", "B", "B", "B", "N", "N", "N", "N", "N", "N", "N", "N", "B", "B", "B", "B", "B", "B", "B", "B", "N", "N", "N", "N", "N", "N", "N", "N", "B", "B", "B", "B", "B", "B", "B", "B", "N", "N", "N", "N", "N", "N", "N", "N", "B", "B", "B", "B", "B", "B", "B", "B", "N", "N", "N", "N", "N", "N", "N", "N", "B", "B", "B", "B", "B", "B", "B", "Hf", "N", "N", "N", "N", "Ni", "Ni", "Hf", "Hf", "Hf", "Hf", "Hf", "Ni", "Ni", "Hf", "Hf", "Hf", "Hf", "Ni", "Ni", "Hf", "Hf", "Hf", "Hf", "Ni", "Ni", "Hf", "Hf", "Hf", "Hf", "Ni", "Ni", "Hf", "Hf"], "cartesian_positions_angstrom": [[-5.129, -1.611, -11.758], [-2.576, -8.577, -11.626], [-3.824, -4.171, -11.443], [-1.331, -4.175, -11.44], [-5.115, -6.748, -11.069], [-5.13, -9.842, -10.808], [-2.585, -2.378, -9.892], [-2.578, -6.004, -9.521], [-5.128, -3.922, -9.236], [-5.245, -0.603, -9.013], [-6.388, -8.072, -8.942], [-3.867, -8.147, -8.964], [-4.803, -10.203, -8.727], [-3.881, -2.421, -8.146], [-1.25, -2.445, -8.133], [-3.839, -5.143, -8.091], [-6.387, -5.162, -8.092], [-5.404, -10.218, -7.286], [-5.111, -7.714, -7.26], [-2.547, -7.699, -7.263], [-2.556, -2.505, -7.257], [-5.111, -5.207, -7.216], [-2.555, -5.09, -7.22], [-5.106, -2.506, -7.201], [-7.234, -10.166, -6.937], [-5.116, -8.949, -6.349], [-5.107, -6.445, -6.335], [-2.554, -6.416, -6.336], [-2.556, -3.807, -6.341], [-2.562, -1.262, -6.333], [-5.11, -3.83, -6.319], [-2.55, -8.917, -6.289], [-5.112, -1.246, -6.272], [-6.389, -6.405, -5.433], [-3.824, -6.414, -5.435], [-3.831, -3.831, -5.433], [-1.278, -3.824, -5.435], [-3.841, -8.95, -5.425], [-1.291, -1.25, -5.42], [-6.359, -8.909, -5.384], [-3.799, -1.283, -5.383], [-3.824, -5.119, -4.53], [-1.271, -5.111, -4.532], [-1.28, -2.548, -4.519], [-3.837, -7.67, -4.515], [-3.833, -2.554, -4.509], [-3.838, -10.212, -4.513], [-6.383, -7.657, -4.499], [-6.379, -10.21, -4.498], [-5.105, -10.215, -3.604], [-5.106, -7.661, -3.607], [-5.103, -5.112, -3.628], [-2.559, -10.218, -3.608], [-2.559, -7.666, -3.611], [-2.546, -5.113, -3.627], [-2.552, -2.56, -3.614], [-5.113, -2.555, -3.615], [-5.11, -8.942, -2.71], [-5.11, -6.387, -2.71], [-5.11, -3.832, -2.71], [-2.555, -8.942, -2.71], [-2.555, -6.387, -2.71], [-2.555, -3.832, -2.71], [-2.555, -1.278, -2.71], [-5.11, -1.278, -2.71], [-1.278, -1.278, -1.807], [-3.832, -8.942, -1.807], [-3.832, -6.387, -1.807], [-3.832, -1.278, -1.807], [-6.387, -8.942, -1.807], [-6.387, -6.387, -1.807], [-1.278, -3.832, -1.807], [-3.832, -3.832, -1.807], [-1.278, 0.0, -0.903], [-3.832, -7.665, -0.903], [-3.832, -5.11, -0.903], [-3.832, 0.0, -0.903], [-6.387, -7.665, -0.903], [-6.387, -5.11, -0.903], [-1.278, -2.555, -0.903], [-3.832, -2.555, -0.903], [-5.11, -2.555, 0.0], [0.0, 0.0, 0.0], [-2.555, -7.665, 0.0], [-2.555, -2.555, 0.0], [-2.555, 0.0, 0.0], [-5.11, -7.665, 0.0], [-5.11, -5.11, 0.0], [-2.555, -5.11, 0.0], [-5.11, -1.278, 0.903], [-2.555, -8.942, 0.903], [-2.555, -6.387, 0.903], [-2.555, -1.278, 0.903], [-5.11, -8.942, 0.903], [-5.11, -6.387, 0.903], [-5.11, -3.832, 0.903], [-2.555, -3.832, 0.903], [-3.832, -3.832, 1.807], [-3.832, -1.278, 1.807], [-6.387, -8.942, 1.807], [-1.278, -3.832, 1.807], [-1.278, -1.278, 1.807], [-3.832, -8.942, 1.807], [-3.832, -6.387, 1.807], [-6.387, -6.387, 1.807], [-3.832, -2.555, 2.71], [-3.832, 0.0, 2.71], [-6.387, -7.665, 2.71], [-1.278, -2.555, 2.71], [-1.278, 0.0, 2.71], [-3.832, -7.665, 2.71], [-3.832, -5.11, 2.71], [-6.387, -5.11, 2.71], [-2.56, -5.117, 3.61], [-2.556, -2.545, 3.614], [-2.553, 0.001, 3.617], [-5.114, -5.121, 3.605], [-5.109, -2.545, 3.607], [0.004, 0.005, 3.618], [-2.552, -7.663, 3.617], [-5.111, -7.666, 3.612], [-5.124, -3.836, 4.491], [-2.568, -3.834, 4.506], [-5.103, -8.936, 4.508], [-5.116, -6.392, 4.521], [-2.54, -8.929, 4.515], [-5.104, -1.281, 4.517], [-2.563, -6.386, 4.531], [-2.552, -1.276, 4.529], [-3.864, -3.86, 5.376], [-1.285, -3.853, 5.378], [-3.841, -8.946, 5.409], [-6.395, -6.387, 5.435], [-1.264, -1.248, 5.425], [-3.847, -6.388, 5.442], [-6.344, -8.962, 5.433], [-3.825, -1.253, 5.444], [-3.759, -10.184, 6.278], [-1.289, -5.098, 6.31], [-3.875, -5.107, 6.329], [-3.852, -2.59, 6.317], [-1.286, -2.557, 6.332], [-6.384, -7.657, 6.34], [-6.35, -10.216, 6.344], [-3.842, -7.657, 6.36], [-5.127, -2.801, 7.066], [-2.597, -4.923, 7.12], [-2.506, -10.002, 7.119], [-2.593, -2.851, 7.215], [-2.555, -7.865, 7.198], [-5.125, -7.661, 7.234], [-5.147, -5.08, 7.32], [-2.301, -0.231, 8.102], [-5.152, -3.693, 8.2], [-0.103, -0.522, 8.405], [-5.218, -8.42, 8.538], [-2.664, -2.215, 8.595], [-3.065, -6.444, 8.903], [-5.612, -6.478, 8.92], [-1.959, -4.204, 9.16], [-7.229, -8.836, 9.372], [-4.568, -2.052, 9.611], [-4.636, -8.107, 10.809], [-4.562, -4.878, 10.928], [-3.337, -0.274, 11.166], [-0.847, -0.25, 11.196], [-2.03, -6.262, 11.532], [-2.05, -2.654, 11.669], [-7.164, -8.864, 12.833], [-4.603, -1.986, 12.918], [-5.889, -4.446, 13.226], [-3.318, -4.445, 13.233], [-4.588, -6.892, 13.483], [-4.605, -10.22, 13.574], [-2.039, -2.63, 14.862], [-2.038, -6.16, 14.872], [-3.317, -8.517, 15.269], [-5.875, -8.511, 15.265], [-4.592, -0.695, 15.574], [-4.594, -4.1, 15.518], [-4.59, -6.78, 16.906], [-4.595, -10.261, 16.954], [-3.302, -2.4, 17.264], [-0.764, -2.393, 17.264], [-2.03, -4.742, 17.501], [-2.034, -8.321, 17.679]]}}], "notes_on_the_results": {"notes": ["in cell 2 one or more of the contact's atoms have at least four N neighbours, as in their nitride, which the mixed layer's thickness can miss; the barrier is that of this reacted interface", "the search could add or remove atoms at the chemical potentials given, as if from a reservoir, and the interface energy includes what that gained; had the two crystals been their only source, with pure elements left over, the same cells would give 2.93 J/m², or less if those elements reacted in turn"]}, "run_times": ["structure search with the learned potential PET-MAD, 2 runs (178 to 186 atoms): 1,086 to 1,477 s each on 16 vCPUs (AMD EPYC).", "r²SCAN relaxation in our DFT code, 2 runs (178 to 186 atoms): 507 to 691 s each on 16 vCPUs (AMD EPYC, Intel Xeon).", "r²SCAN single point in our DFT code (178 atoms): 1,257 s on 16 vCPUs (AMD EPYC).", "r²SCAN single point in our DFT code (186 atoms): 260 s on 16 vCPUs (AMD EPYC)."]}